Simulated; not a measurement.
{"formula": "ScRh3In2", "space_group": "Cmmm", "property": "relaxed structure and formation energy", "method": {"name": "r²SCAN", "program": "dft", "known_error": "On alloys and other crystals with few anions or none in our tests, it missed measured formation enthalpies by 0.05 eV per atom and volumes by 1.5% on average. Its competing phases and elements may have used any of our builds. Put on one zero, their energies agreed within 0.13 meV per atom in nine of ten, but about one magnetic run in fifty ended in another state."}, "notes": ["A learned potential took the relaxation's first steps, and DFT finished it. No distortion of lower symmetry was looked for, except any that an order of spins or orbitals brings, so the crystal may be unstable against one.", "The hull is built from a list of measured and predicted phases of these elements, in the same method. Most of those were relaxed by a learned potential and then loosely by DFT, which in a few left the potential's cell as it was.", "In our tests the cohesive energies of 22 transition metals missed by 0.4 eV per atom on average, and a compound carries its elements' errors in proportion.", "The states at the Fermi level are averaged over about 0.1 eV.", "A label such as Rh1 counts that element's sites, in the structure's order.", "The formation energy is relative to hcp Sc (ferromagnetic in r²SCAN, unlike the real metal; the moments lower that metal by about 40 meV per Sc atom), fcc Rh and tetragonal In."], "caution": "Some of these results are doubtful; see the notes after them.", "values": {"formation_energy_eV_per_atom": -0.782, "energy_above_hull_meV_per_atom": 12, "cohesive_energy_eV_per_atom": 4.97, "band_gap_eV": 0.0, "states_at_fermi_level_per_eV_per_atom": 0.29, "unenhanced_sommerfeld_coefficient_mJ_per_K2_per_mol_of_atoms": 0.69, "density_g_per_cm3": 9.86, "volume_Å3_per_atom": 16.38, "magnetic_order": "none", "dimensions_of_bonding": 3, "is_polar": false, "nearest_neighbours_Å": {"Rh–In": 2.76, "Sc–Rh": 2.77}, "neighbours": {"Sc": "8 Rh at 2.77 Å, 4 In at 3.11 Å and 2 Sc at 3.34 Å", "Rh1": "4 In at 2.76 Å, 4 Sc at 2.77 Å and 4 Rh at 3.12 Å", "Rh2": "6 In (4 at 2.77 and 2 at 2.81 Å), 2 Sc at 2.77 Å and 4 Rh (2 at 3.12 and 2 at 3.14 Å)", "In": "8 Rh (2 at 2.76, 4 at 2.77 and 2 at 2.81 Å), 2 Sc at 3.11 Å and 2 In at 3.16 Å"}, "lowest_mixture_of_other_formulas": [{"formula": "ScRh6In5", "space_group": "Cmmm", "share_of_atoms": 0.5, "formation_energy_eV_per_atom": -0.661, "structure_is_from": "Alexandria"}, {"formula": "ScRh2In", "space_group": "Fm-3m", "share_of_atoms": 0.5, "formation_energy_eV_per_atom": -0.926, "structure_is_from": "the Materials Project"}], "energy_above_that_mixture_meV_per_atom": 12}, "structure": {"cell": {"a": 4.414, "b": 13.321, "c": 3.343}, "sites": [["Sc", "2a", 0, 0, 0], ["Rh", "2c", 0.5, 0, 0.5], ["Rh", "4j", 0, 0.1659, 0.5], ["In", "4i", 0, 0.3351, 0]], "relaxed_in": "r²SCAN", "before_relaxation": {"source": "a calculated one from the Alexandria database", "space_group": "Cmmm", "cell": {"a": 4.444, "b": 13.47, "c": 3.369}, "sites": [["Sc", "2a", 0, 0, 0], ["Rh", "2c", 0.5, 0, 0.5], ["Rh", "4j", 0, 0.1655, 0.5], ["In", "4i", 0, 0.335, 0]]}}, "notes_on_the_results": {"notes": ["Another structure of this formula, one from Alexandria in space group P-3m1, lies 7 meV per atom below the crystal. That structure has a formation energy of −0.789 eV per atom and 16.4 Å³ per atom, and is listed with 6 atoms in its primitive cell. On its own mesh of k-points, that structure's gap is zero in r²SCAN.", "No lower state came from starting with parallel spins. The first, coarse run had moments, which died in the relaxation.", "Its electrons could fill whole bands, but these overlap the next by at least 0.81 eV."]}, "run_times": {"relaxation_and_ground_state": ["The learned potential PET-MAD, first guess at the structure, which DFT may not use (6 atoms): 8 s on 4 vCPUs (AMD EPYC).", "r²SCAN single point, 5 runs (6 atoms): from 7 s (320 k-points, light settings) to 15 s (864 k-points) on 4 vCPUs (AMD EPYC), summing to 55 s.", "r²SCAN relaxation, 3 runs (6 atoms): from 10 s (864 k-points, 4 steps) to 15 s (384 k-points, spin-polarised, 6 steps) on 16 vCPUs (AMD EPYC), summing to 38 s.", "r²SCAN single point with band energies (6 atoms, 432 k-points, bands at 359 k-points): 8 s on 16 vCPUs (AMD EPYC).", "Together these used 16 vCPU-minutes."]}}